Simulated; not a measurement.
{"formula": "Y2W2O9", "space_group": "P-1", "property": "Bader charges", "method": {"name": "r²SCAN, with Bader's analysis of the density", "program": "our DFT code", "known_error": "In our tests on over 100 crystals, our DFT code's and VASP's mean charges of an element differed by 0.01 e in the median, and by about 0.3 e at most, in perchlorates, where our DFT code's match a calculation with all the electrons."}, "notes": ["Sites are numbered by element in the order of the structure's list, and are given only where an element's atoms differ by 0.05 e or more.", "A Bader charge is not an oxidation state: in a salt it's usually smaller, and in an alloy it also counts how the atoms share the space.", "Our own script averages the atoms' charges, and gives any maximum of the density on a bond between two like atoms of a non-metal or metalloid to those atoms.", "The values leave out spin–orbit coupling.", "The remaining notes are on the crystal's structure and ground state.", "In a wide-gap oxide of Ti, V, Nb, Ta, Mo or W, the gap in r²SCAN is typically 0 to 15% below the measured edge of absorption, by our tests."], "caution": "The crystal's structure or ground state is in some doubt; see the notes after the results.", "structure": {"cell": {"a": 6.655, "b": 7.011, "c": 7.319, "alpha": 71.07, "beta": 84.46, "gamma": 82.77}, "sites": [["Y", "2i", 0.115, 0.2855, 0.3795], ["Y", "2i", 0.3508, 0.7381, 0.8445], ["W", "2i", 0.227, 0.2655, 0.9451], ["W", "2i", 0.3416, 0.7933, 0.3661], ["O", "2i", 0.0047, 0.7573, 0.9058], ["O", "2i", 0.1342, 0.6451, 0.3753], ["O", "2i", 0.1736, 0.4913, 0.7473], ["O", "2i", 0.1847, 0.9096, 0.5441], ["O", "2i", 0.2349, 0.0583, 0.8519], ["O", "2i", 0.3172, 0.4303, 0.0895], ["O", "2i", 0.3516, 0.0687, 0.2201], ["O", "2i", 0.4585, 0.303, 0.4685], ["O", "2i", 0.4645, 0.741, 0.1412]], "relaxed_in": "r²SCAN", "starting_structure": "a calculated one from the Materials Project"}, "values": {"mean_charges_e": {"Y": 2.32, "W": 3.07, "O": -1.2}, "charges_of_unlike_sites_e": {"O1": -1.16, "O2": -1.16, "O3": -1.16, "O4": -1.27, "O5": -1.12, "O6": -1.29, "O7": -1.25, "O8": -1.17, "O9": -1.21}, "mean_basin_volumes_Å3": {"Y": 12.3, "W": 9.4, "O": 13.0}}, "ground_state": {"method": "r²SCAN", "program": "our DFT code", "energy_above_hull_meV_per_atom": 42, "magnetic_order": "none"}, "notes_on_the_results": {"notes": ["The remaining notes are on the crystal's structure and ground state.", "Learned potentials relaxed some other structures of this formula and put them higher, and DFT didn't calculate them, so one may still be lower."]}, "run_times": {"this_property": ["Our DFT code, r²SCAN single point with Bader charges (26 atoms, 120 k-points): 25 s on 16 vCPUs (AMD EPYC)."]}}